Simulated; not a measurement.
{"step": "CHCHO* → C2H2* + O*", "face": "Rh(111)", "about": "Part of a network of reactions for the thermal atomic layer deposition of Rh on itself. The slab was cut from the crystal at rev-vdW-DF2's lattice (a = 3.811 Å), and is 6.6 Å thick, with its lowest 50% of atoms held. In rev-vdW-DF2's tests of this slab with Cl, CO and an adatom, a finer k-mesh than the energies' moved an energy of adsorption by up to 0.01 eV (0.6%), a wider cell (where the site was the same) by 0.04 eV (2.1%), and more held layers by 0.06 eV (3.0%), where the percentages are of those energies' mean size. The clean slab has no moment in rev-vdW-DF2, but r²SCAN+rVV10 has a magnetic state that is 3 meV an atom lower, which isn't used.", "method": "Plane-wave PAW DFT in our DFT code. rev-vdW-DF2 made the structures and vibrations, from starts that learned potentials proposed, and r²SCAN+rVV10, optB88-vdW and RPBE are single points on those structures. optB88-vdW is close kin to rev-vdW-DF2, so their agreement shows little, and RPBE has no dispersion, so it binds large fragments too weakly. A star marks what is adsorbed. Each fragment is alone in its cell on a clean face, where a film that grows is crowded and rough. Energies are electronic, with no zero-point energy unless they say so. The slab is Rh64, with its lowest 32 atoms held, in a cell of 1.01 nm² by 22.5 Å, with a dipole correction. Its k-mesh is 2×2 shifted for structures and 3×3 shifted for energies, which are extrapolated from a Gaussian smearing of 0.2 eV. Each energy had a search for lower electronic states. rev-vdW-DF2's also tested for a magnet, and the other methods have spin only where it found one. Wavenumbers are with the slab held still, so by the reduced mass the stretch of a bond to one of its atoms is too low, by up to about half where that atom is much the lighter. Reactants and products are each at their lowest found, and apart, from runs that aren't among those timed here. Atoms count as bonded within 1.22 times the sum of their covalent radii plus 0.1 Å, and hollows of different stacking aren't told apart.", "search": "The learned potential PET-MAD began 18 scans and 40 guesses with the bonds half made, and refined the lowest, which it also tried at 24 other places. Another learned potential climbed from 32 copies of the lowest tops. DFT tried 4 of the lowest paths, and a lower one may exist. Moves between sites and conformers are taken to be faster than the step. One calculator jumped between all these structures, which is the likely cause of any warning on its trajectory's energy.", "known_errors": ["Against 15 barriers of small molecules on Ru, Rh, Ir and NiAl, derived from measurements (three are those of functionals that match molecular beams, one of them RPBE), the mean absolute error was 0.41 eV (46% of the mean size) in rev-vdW-DF2, 0.50 (55%) in r²SCAN+rVV10, 0.35 (39%) in optB88-vdW and 0.16 (18%) in RPBE. On average rev-vdW-DF2 put the 7 from the gas 0.56 eV (77%) too low, the 5 splittings on the surface 0.29 eV (31%) too low and the 3 recombinations 0.28 eV (22%) too high. In rev-vdW-DF2, 29 differences between them of over 0.2 eV (0.87 on average) were 58% off, and 86% had the right sign. So rev-vdW-DF2 missed our pass mark (0.2 eV and 25%, with differences under 50% off and 85% right in sign). RPBE met it. Trends between faces are barely tested. No measured case had a halogen, a precursor or a large ligand, or was on Mo or a silicide.", "A random 162 steps were searched again on PET-MAD alone, about three times as hard and from another seed. In rev-vdW-DF2 its top was over 0.1 eV lower (about 14% of a typical barrier) in 24, and that much higher in 11. Only 10 of the lower ones were converged saddles that lead to the products, and those were at most 0.5 eV lower.", "As a test of the program alone, VASP made r²SCAN+rVV10 single points on the same structures for 1099 steps of smaller fragments without spin. Its barriers differed from our DFT code's by a mean 0.004 eV (0.6% of their mean size), and by at most 0.03."], "outcome": "The top is a saddle that was converged on DFT's forces, with a negative curvature along its mode. DFT relaxations from its two sides gave the structures before and after it. Those could stop at 0.05 eV/Å, so either may be a shelf and no true minimum.", "top_above_the_reactants_eV": {"rev-vdW-DF2": 1.25, "r²SCAN+rVV10": 1.3, "optB88-vdW": 1.29, "RPBE": 1.41, "range": "0.16 eV, 12% of their mean size (0.05 eV without RPBE)"}, "reaction_energy_eV": {"rev-vdW-DF2": -0.29, "r²SCAN+rVV10": -0.38, "optB88-vdW": -0.23, "RPBE": -0.14, "range": "0.24 eV, 92% of their mean size (0.15 eV without RPBE)", "signs": "agree"}, "rates": {"about": "By transition-state theory, at kT/h over the highest in free energy of the top and the two sides, with no tunnelling, diffusion or count of equivalent paths. Where two fragments meet, a constant is per site, and is to be multiplied by both coverages. The adsorbate's atoms vibrate harmonically on a rigid slab, with imaginary modes and those under 50 cm⁻¹ raised to that, which understates the entropy of what is loosely bound.", "°C": [200, 300, 400], "forward": {"rev-vdW-DF2_zero_point_change_to_the_top_eV": -0.08, "rev-vdW-DF2_prefactor_over_the_top_at_300_°C_per_s": "2.7e+12", "log10_rate_constant_per_s": {"rev-vdW-DF2": [0.0, 2.2, 3.8], "r²SCAN+rVV10": [-0.5, 1.8, 3.4], "optB88-vdW": [-0.4, 1.8, 3.5], "RPBE": [-1.8, 0.7, 2.5], "range": [1.8, 1.5, 1.3], "range_without_RPBE": [0.5, 0.4, 0.4]}}, "backward": {"rev-vdW-DF2_zero_point_change_to_the_top_eV": -0.02, "rev-vdW-DF2_prefactor_over_the_top_at_300_°C_per_s": "6.9e+12", "log10_rate_constant_per_s": {"rev-vdW-DF2": [-3.3, -0.5, 1.5], "r²SCAN+rVV10": [-4.8, -1.7, 0.5], "optB88-vdW": [-3.1, -0.3, 1.7], "RPBE": [-3.5, -0.6, 1.4], "range": [1.7, 1.4, 1.2], "range_without_RPBE": [1.7, 1.4, 1.2]}}}, "in_rev-vdW-DF2": {"apart": {"CHCHO*": "C to 2 Rh; O to 1 Rh", "C2H2*": "C to 2 Rh (×2)", "O*": "O to 3 Rh"}, "along_the_path": {"before": {"eV_against_the_top_on_the_structures_mesh": -0.59, "parting_C3–O5_Å": 1.41, "bonded": "C to 2 Rh (×2); O to 2 Rh"}, "top": {"eV_against_the_top_on_the_structures_mesh": 0.0, "parting_C3–O5_Å": 1.97, "bonded": "C to 2 Rh (×2); O to 2 Rh"}, "after": {"eV_against_the_top_on_the_structures_mesh": -1.04, "parting_C3–O5_Å": 2.74, "bonded": "C to 2 Rh (×2); O to 3 Rh"}}, "at_the_top": {"bonds_to_the_slab_Å": {"C1–Rh(s)": [2.02, 2.09], "C3–Rh(s)": [1.97, 2.51], "O5–Rh(s)": [1.95, 2.08]}, "own_bonds_Å": {"C1–H2": 1.1, "C1–C3": 1.42, "C3–H4": 1.1}, "bader_charge_e": -0.77, "bader_charges_e": {"C1": -0.21, "H2": 0.07, "C3": -0.03, "H4": 0.1, "O5": -0.71}, "work_function_eV": {"clean": 5.43, "with_it": 5.14}, "d_band_centre_of_the_bonded_atoms_when_clean_eV": -1.77, "largest_move_of_a_slab_atom_Å": 0.19, "wavenumbers_cm-1": "428i 183 230 323 392 476 509 559 711 824 926 1089 1138 2983 3028", "structure_Å": "C1 0.00 0.00 1.64; H2 0.07 -0.71 2.48; C3 -0.40 1.35 1.81; H4 -0.48 1.92 2.74; O5 -2.33 1.05 1.57; Rh(s) 1.31 -0.15 0.10; Rh(s) -1.45 -0.22 0.16; Rh(s) -0.05 2.25 0.09; Rh(s) -2.77 2.22 0.07"}}, "run_times": ["a search for a fragment's poses with the learned potential PET-MAD (69 atoms): 168 s on 16 vCPUs (AMD EPYC).", "a search for a step's saddles with the learned potential PET-MAD (69 atoms): 576 s on 16 vCPUs (AMD EPYC).", "rev-vdW-DF2 search for a saddle and its ends in our DFT code, with the learned potential PET-MAD choosing the steps, 2 runs (69 atoms): 390 to 472 s each on 16 vCPUs (AMD EPYC).", "rev-vdW-DF2 relaxation of a slab in our DFT code (64 atoms): 27 s on 16 vCPUs (AMD EPYC).", "rev-vdW-DF2 single point on a slab in our DFT code, with a search for lower electronic states, 3 runs (64 to 69 atoms): 21 to 254 s each on 16 vCPUs (AMD EPYC).", "r²SCAN+rVV10 single point on a slab in our DFT code, with a search for lower electronic states, 2 runs (64 to 69 atoms): 103 to 137 s each on 16 vCPUs (AMD EPYC).", "optB88-vdW single point on a slab in our DFT code, with a search for lower electronic states, 2 runs (64 to 69 atoms): 43 to 62 s each on 16 vCPUs (AMD EPYC).", "RPBE single point on a slab in our DFT code, with a search for lower electronic states, 2 runs (64 to 69 atoms): 26 to 35 s each on 16 vCPUs (AMD EPYC).", "searches for saddles and their ends with a learned potential, and not DFT (69 atoms): 8 s on one shared H100.", "rev-vdW-DF2 force constants of an adsorbate by finite differences in our DFT code (69 atoms): 458 s on 16 vCPUs (AMD EPYC)."]}